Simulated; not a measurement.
{"formula": "Cs2RbAg2F7", "space_group": "I4/mmm", "property": "orbital make-up of the electronic states", "method": {"name": "r²SCAN, with Löwdin's projections of the states", "program": "our DFT code", "known_error": "In our tests on 61 crystals, our DFT code and VASP agreed within 0.05 eV on a centre and 1 point on a share nine times in ten, but another choice of orbitals often changes a share by 10 to 60% of itself, and typically moves a centre by 0.1 eV, or by 0.3 for an early metal's d and 0.7 for a metal's p."}, "notes": ["Our DFT code projects the states on free atoms' orbitals, made orthogonal by Löwdin's method, and our own script averages over energy, so counts and shares are approximate.", "A shell's centre is the mean energy of the middle 80% of its filled states, over all its element's atoms, and its marks are the means around their 10% and 90% points. Its count includes its share of the bonds, so a formally empty shell has one too.", "What a shell has below the lowest energy that is counted, as in the 2s bands of N, O and F, is left out, so its count can be short.", "Energies are from the Fermi level, and states are counted down to −12 eV, or −17 for Cs 5p and Rb 4p. A shell may have gaps between its marks, so its centre is a mean and needn't be a level. Weight in a distant band can pull a mark far out, and the centre too.", "Densities of states are of both spins, and are converged to about 5%, except beside narrow peaks and in dips. Those at the Fermi level are averaged over about 0.1 eV, so beside a steep edge they take in its tail.", "The empty d shells of Cs and Rb aren't projected on, though those of Ca, Sr and Ba are. So the other atoms' figures take in part of that weight, and can read up to about a fifth higher than they would beside one of those three.", "The rest of the states lies in shells that aren't named, such as most elements' outer s, or in no orbital, as between the atoms. Most metals' empty p shells aren't projected on, so their neighbours' counts and shares take in part of that weight.", "These states are calculated without spin–orbit coupling, which would split Cs 5p and Rb 4p.", "The remaining notes are on the crystal's structure and ground state.", "Without a U, r²SCAN can turn an insulating oxide or halide with moments into a metal.", "r²SCAN can give a metal moments that are too large, or that the real one lacks, and can choose the wrong order."], "caution": "The crystal's structure or ground state is in some doubt; see the notes after the results.", "structure": {"cell": {"a": 4.417, "c": 23.106}, "sites": [["Cs", "4e", 0, 0, 0.1828], ["Rb", "2a", 0, 0, 0], ["Ag", "4e", 0, 0, 0.4076], ["F", "2b", 0, 0, 0.5], ["F", "4e", 0, 0, 0.3128], ["F", "8g", 0, 0.5, 0.0893]], "relaxed_in": "r²SCAN", "starting_structure": "a calculated one from the Alexandria database"}, "values": {"filled_shells": {"Cs 5p": {"electrons_per_atom": 5.9, "centre_eV": -6.9, "lower_mark_eV": -7.2, "upper_mark_eV": -5.7}, "Rb 4p": {"electrons_per_atom": 6.0, "centre_eV": -9.14, "lower_mark_eV": -9.2, "upper_mark_eV": -9.0}, "Ag 4d": {"electrons_per_atom": 9.4, "centre_eV": -2.83, "lower_mark_eV": -5.2, "upper_mark_eV": -1.0}, "F 2p": {"electrons_per_atom": 5.7, "centre_eV": -3.41, "lower_mark_eV": -5.4, "upper_mark_eV": -1.8}}, "states_at_the_fermi_level_per_eV_per_atom": 0.21, "mean_states_per_eV_per_atom_in_ranges_from_the_fermi_level": {"−1.5 to 0 eV": 0.26, "−0.3 to 0 eV": 0.25, "0 to 0.3 eV": 0.24, "0 to 1.5 eV": 0.11}, "shares_at_the_fermi_level_percent": {"Ag 4d": 55, "F 2p": 42, "the rest": 2}, "states_at_the_fermi_level_per_eV_per_atom_of_its_element": {"Ag 4d": 0.71, "F 2p": 0.15}}, "ground_state": {"method": "r²SCAN", "program": "our DFT code", "energy_above_hull_meV_per_atom": 8, "magnetic_order": "antiferromagnetic", "kind_of_order_is_decided_in_this_method": false}, "notes_on_the_results": {"notes": ["Within 1.5 eV of the Fermi level the density of states, per eV and atom and averaged over about 0.1 eV, is highest (0.36) at +0.45 eV. Within 1.5 eV of the Fermi level it is lowest (0.000) at the upper end of that range.", "The remaining notes are on the crystal's structure and ground state.", "The magnetic order is undecided, since the lowest states are too close to rank with confidence."]}, "run_times": {"this_property": ["Our DFT code, r²SCAN single point with density of states, 3 runs (12 atoms, 15×15×15 k-mesh for the density of states, spin-polarised): from 84 s (8×8×8 k-mesh) to 6.2 min (12×12×12 k-mesh) on 16 vCPUs, summing to 9.8 min."]}}